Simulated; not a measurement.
{"formula": "SrThBr6", "space_group": "Pmma", "property": "phonon spectrum", "method": {"name": "harmonic phonons by finite displacements in r²SCAN+rVV10", "program": "The DFT code for the forces and phonopy 4.13 for the interpolation, with our own scripts for the force constants and sums", "known_error": "In our tests of r²SCAN on insulators without moments, the highest optical frequency at Γ, without any longitudinal shift, was typically 1.3% from the measured one (91 crystals) and the entropy at 298 K 1.2% (62), with nine in ten within about 6 and 4%, but one soft polar mode was 30% too low."}, "notes": ["The force constants are from frozen waves at 8 distinct wavevectors, on a superlattice that is at least 8 Å across.", "The LO–TO splitting is from Born charges and ε∞ found by perturbation theory with r²SCAN.", "The optical frequencies at Γ are without the shift of the longitudinal modes.", "The sums over the modes are given whether or not the crystal survives to each temperature, and leave out anharmonicity and thermal expansion.", "An instability between the calculated wavevectors could be missed, as could a weak one to a uniform strain.", "The Debye temperature is that of a Debye spectrum with the same mean frequency, and can lie far from the usual one, which rests on the sound waves.", "The dispersion's lines are in the reciprocal axes of the conventional cell, and run from Γ up to the wave that doubles the primitive cell. A point with * is interpolated, which is least sure for the lowest branches, and can make a real mode imaginary. At ζ = 0 the longitudinal modes have their shift for that direction. On a superlattice under 10 Å across, a low mode with * can be off by half or more, as one was in our test of HfVGe.", "Wavevectors q are in the reciprocal axes of the conventional cell.", "The vibrations are calculated without spin–orbit coupling, which can shift them with such heavy atoms.", "The remaining notes are on the crystal's structure and ground state.", "The gap of a halide in r²SCAN+rVV10 is typically 25 to 35% too narrow, by our tests.", "With spin–orbit coupling a gap in r²SCAN+rVV10 is usually too narrow, so it needn't be nearer the real one than the gap without."], "caution": "Some of these results are doubtful; see the notes after them.", "values": {"has_imaginary_modes": false, "highest_frequency_cm-1": 188, "optical_frequencies_at_gamma_cm-1": [31, 34, 46, 60, 62, 64, 66, 66, 70, 79, 80, 91, 92, 92, 92, 94, 94, 99, 102, 104, 107, 114, 114, 121, 123, 124, 125, 126, 129, 131, 132, 132, 133, 139, 141, 144, 144, 148, 154, 154, 154, 169, 171, 172, 179], "highest_longitudinal_frequency_at_gamma_cm-1": 188, "frequencies_at_zone_boundary_cm-1": {"q = (0, 0, 1/2)": [10, 13, 26, 28, 31, 40, 61, 62, 63, 65, 66, 70, 76, 82, 91, 92, 92, 93, 94, 96, 99, 102, 103, 108, 114, 117, 122, 123, 124, 126, 126, 129, 130, 133, 138, 140, 140, 140, 143, 144, 148, 154, 157, 167, 169, 170, 176, 179], "q = (0, 1/2, 1/2)": [14, 28, 48, 49, 61, 66, 67, 68, 70, 73, 80, 80, 84, 85, 86, 87, 92, 93, 93, 100, 101, 101, 102, 104, 105, 107, 110, 112, 122, 126, 128, 128, 128, 129, 135, 137, 138, 139, 142, 145, 152, 153, 155, 156, 164, 168, 176, 184], "q = (1/2, 1/2, 1/2)": [19, 19, 50, 50, 56, 56, 68, 68, 72, 72, 78, 78, 80, 80, 86, 86, 88, 88, 88, 88, 105, 105, 106, 106, 118, 118, 119, 119, 122, 122, 126, 126, 129, 129, 135, 135, 137, 137, 143, 143, 150, 150, 164, 164, 164, 164, 178, 178], "q = (0, 1/2, 0)": [24, 28, 48, 49, 63, 65, 68, 68, 70, 70, 74, 79, 85, 86, 86, 87, 88, 97, 99, 100, 101, 101, 104, 105, 105, 105, 106, 113, 119, 125, 126, 128, 129, 130, 134, 134, 138, 141, 144, 148, 148, 153, 154, 158, 165, 168, 175, 184], "q = (1/2, 1/2, 0)": [24, 24, 49, 49, 55, 55, 66, 66, 72, 72, 78, 78, 80, 80, 84, 84, 88, 88, 92, 92, 104, 104, 106, 106, 117, 117, 120, 120, 122, 122, 126, 126, 129, 129, 133, 133, 138, 138, 144, 144, 150, 150, 164, 164, 164, 164, 178, 178], "q = (1/2, 0, 0)": [28, 28, 33, 33, 48, 48, 54, 54, 60, 60, 73, 73, 80, 80, 93, 93, 93, 93, 99, 99, 100, 100, 111, 111, 114, 114, 119, 119, 119, 119, 128, 128, 135, 135, 135, 135, 135, 135, 144, 144, 154, 154, 160, 160, 177, 177, 182, 182], "q = (1/2, 0, 1/2)": [33, 33, 33, 33, 43, 43, 55, 55, 59, 59, 74, 74, 82, 82, 91, 91, 93, 93, 97, 97, 101, 101, 111, 111, 113, 113, 119, 119, 124, 124, 128, 128, 134, 134, 136, 136, 137, 137, 143, 143, 153, 153, 159, 159, 174, 174, 184, 184]}, "dispersion_cm-1": {"(ζ, 0, 0)": {"ζ = 0": [0, 0, 0, 31, 34, 46, 60, 62, 64, 66, 67, 70, 79, 82, 91, 92, 92, 93, 94, 99, 102, 104, 107, 107, 114, 115, 121, 123, 124, 125, 127, 129, 131, 132, 132, 133, 139, 144, 145, 148, 152, 154, 154, 169, 171, 172, 179, 186], "ζ = 1/4*": [13, 18, 31, 36, 42, 43, 53, 53, 62, 66, 70, 73, 81, 85, 92, 92, 92, 94, 96, 96, 101, 103, 106, 108, 114, 115, 120, 121, 121, 125, 126, 128, 131, 132, 132, 137, 139, 140, 145, 147, 150, 155, 156, 168, 172, 176, 179, 185], "ζ = 1/2": [28, 28, 33, 33, 48, 48, 54, 54, 60, 60, 73, 73, 80, 80, 93, 93, 93, 93, 99, 99, 100, 100, 111, 111, 114, 114, 119, 119, 119, 119, 128, 128, 135, 135, 135, 135, 135, 135, 144, 144, 154, 154, 160, 160, 177, 177, 182, 182]}, "(0, ζ, 0)": {"ζ = 0": [0, 0, 0, 31, 34, 46, 60, 62, 64, 66, 67, 73, 79, 80, 91, 92, 92, 92, 94, 95, 99, 102, 104, 107, 114, 121, 121, 123, 125, 125, 129, 131, 132, 132, 133, 139, 141, 144, 145, 147, 154, 154, 154, 169, 171, 172, 179, 188], "ζ = 1/4*": [32, 36, 39, 42, 46, 59, 61, 66, 70, 71, 74, 75, 84, 88, 88, 91, 93, 93, 94, 95, 97, 100, 101, 103, 108, 115, 117, 118, 121, 125, 129, 130, 134, 134, 138, 139, 140, 142, 144, 145, 149, 152, 157, 159, 163, 171, 172, 188], "ζ = 1/2": [24, 28, 48, 49, 63, 65, 68, 68, 70, 70, 74, 79, 85, 86, 86, 87, 88, 97, 99, 100, 101, 101, 104, 105, 105, 105, 106, 113, 119, 125, 126, 128, 129, 130, 134, 134, 138, 141, 144, 148, 148, 153, 154, 158, 165, 168, 175, 184]}, "(0, 0, ζ)": {"ζ = 0": [0, 0, 0, 31, 34, 46, 61, 62, 64, 66, 67, 70, 79, 80, 91, 92, 92, 92, 94, 94, 99, 102, 104, 107, 114, 115, 121, 124, 125, 125, 129, 131, 131, 132, 132, 139, 141, 144, 144, 145, 148, 154, 154, 169, 169, 171, 176, 179], "ζ = 1/4*": [7, 8, 16, 30, 33, 44, 61, 62, 65, 65, 66, 70, 77, 81, 91, 91, 92, 92, 94, 95, 99, 102, 104, 107, 114, 116, 121, 123, 124, 126, 129, 129, 131, 133, 135, 140, 141, 143, 143, 144, 148, 154, 156, 168, 169, 170, 176, 179], "ζ = 1/2": [10, 13, 26, 28, 31, 40, 61, 62, 63, 65, 66, 70, 76, 82, 91, 92, 92, 93, 94, 96, 99, 102, 103, 108, 114, 117, 122, 123, 124, 126, 126, 129, 130, 133, 138, 140, 140, 140, 143, 144, 148, 154, 157, 167, 169, 170, 176, 179]}}, "density_of_states": {"bin_width_cm-1": 10, "percent_of_modes": [0, 1, 2, 3, 4, 4, 4, 7, 8, 10, 7, 7, 10, 10, 7, 6, 4, 5, 2]}, "mean_frequency_cm-1": 108, "mean_frequency_by_element_cm-1": {"Sr": 107, "Th": 89, "Br": 111}, "debye_temperature_of_the_mean_frequency_K": 206, "widest_gap_cm-1": 0, "zero_point_energy_meV_per_atom": 20.0, "vibrational_free_energy_meV_per_atom": {"50 K": 19, "100 K": 12, "200 K": -17, "298 K": -57, "600 K": -224, "1000 K": -506}, "vibrational_entropy_J_per_K_mol_atoms": {"50 K": 7.4, "100 K": 18.9, "200 K": 34.3, "298 K": 43.9, "600 K": 61.1, "1000 K": 73.8}, "isochoric_heat_capacity_J_per_K_mol_atoms": {"50 K": 12.3, "100 K": 20.2, "200 K": 23.6, "298 K": 24.3, "600 K": 24.8, "1000 K": 24.9}, "isochoric_specific_heat_at_298_K_J_per_g_K": 0.243, "mean_on_site_force_constant_N_per_m": {"Sr": 66, "Th": 141, "Br": 65}, "rms_displacement_along_one_axis_at_298_K_Å": {"Sr": 0.123, "Th": 0.117, "Br": 0.125}, "rms_displacement_along_one_axis_at_0_K_Å": {"Sr": 0.047, "Th": 0.035, "Br": 0.048}, "rms_displacement_by_axis_at_298_K_Å": {"Sr": {"a": 0.109, "b": 0.112, "c": 0.144}, "Th": {"a": 0.099, "b": 0.088, "c": 0.153}, "Br": {"a": 0.121, "b": 0.125, "c": 0.129}}}, "structure": {"cell": {"a": 9.215, "b": 4.387, "c": 11.785}, "sites": [["Sr", "2e", 0.25, 0, 0.2379], ["Th", "2f", 0.25, 0.5, 0.7657], ["Br", "2e", 0.25, 0, 0.592], ["Br", "2f", 0.25, 0.5, 0.0487], ["Br", "4i", 0.0672, 0, 0.8638], ["Br", "4j", 0.0491, 0.5, 0.3483]], "relaxed_in": "r²SCAN+rVV10", "starting_structure": "a calculated one from the Materials Project"}, "ground_state": {"method": "r²SCAN+rVV10", "program": "dft", "energy_above_hull_meV_per_atom": 32, "magnetic_order": "none"}, "notes_on_the_results": {"notes": ["The zone's boundary is listed only where a wave doubles the cell. The softest mode there has 60% of its kinetic energy on Br, 29% on Th and 11% on Sr, and moves the atoms mostly along a.", "The spectrum has no gap wider than 6 cm⁻¹.", "The displacements are rough, since they rest on long waves that slide layers, chains or molecules past one another."]}, "run_times": {"this_property": ["r²SCAN+rVV10 single point (16 atoms, 48 k-points): 23 s on 4 vCPUs (AMD EPYC).", "r²SCAN+rVV10 single point, 66 runs: from 8 s (16 atoms, 48 k-points) to 49 s (32 atoms, 24 k-points) on 16 vCPUs, summing to 26 min.", "r²SCAN DFPT permittivity and Born charges with their ground state (16 atoms, 36 k-points, further k-points of its own for the field's response): 12 s on 16 vCPUs (AMD EPYC).", "phonopy, phonon spectrum and thermal properties from given force constants (16 atoms): 3 s on 4 vCPUs (AMD EPYC).", "phonopy, phonon density of states from given force constants (16 atoms): 2 s on 4 vCPUs (AMD EPYC).", "phonopy, phonon dispersion from given force constants (16 atoms): 2 s on 4 vCPUs (AMD EPYC).", "Together these used 7.0 vCPU-hours."]}}